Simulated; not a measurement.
{"title": "Selective deposition: the packing of a layer of Hhfac [hexafluoroacetylacetone (enol)] on methylated amorphous SiO₂ (a model of SiOCH), with 2.8 Si–CH₃ and 1.4 OH per nm²", "series": [{"series": "Selective deposition: a layer of Hhfac [hexafluoroacetylacetone (enol)] on each surface", "what_changes": "the surface"}, {"series": "Selective deposition: a layer of each inhibitor on methylated amorphous SiO₂ (a model of SiOCH), with 2.8 Si–CH₃ and 1.4 OH per nm²", "what_changes": "the inhibitor"}], "layer": "a layer of C₅HO₂F₆ from Hhfac, held by O–Si bonds, in place of some of the face's OH", "equation": "Hhfac + OH* → C₅HO₂F₆* + H₂O", "notation": "A star marks what is bound to the surface.", "method": {"slab": "The slab was cut from a glass that the learned potential PET-MAD-S 1.6 quenched from the melt, and that r²SCAN+rVV10 relaxed to zero stress. Its lower part is held, and the cut bonds there are capped with H or OH. That potential chose which silanols to condense, and CH₃ then took the place of four of the six OH that were left. One OH lies in the open, and the other is sheltered, on a Si that also bears a CH₃. r²SCAN+rVV10 relaxed that, and found none of a learned potential's annealed forms lower. For this record DFT relaxed all but the 34 held atoms of the slab's 109 (Si₂₉C₄H₂₀O₅₆), in a periodic cell of 12.05 by 12.04 Å at 91° (1.45 nm²) that is 30 Å high.", "dft": "Plane-wave PAW DFT, with a cutoff of 570 eV (around which the plane waves fade out), the Γ point alone, Gaussian smearing of 0.01 eV and a dipole correction. Each gas is one molecule in a box, at the same cutoff. Structures were converged on r²SCAN+rVV10's own forces, nearly always to 0.04 eV/Å, and to 0.1 unless a doubt says otherwise, by our optimiser, in which a learned potential only chooses the next point. Each energy is then a single point with a search for lower electronic states, magnetic ones included. The values in HSE06-D3(BJ), optB88-vdW, rev-vdW-DF2 and ωB97M-V are such single points on r²SCAN+rVV10's structures, and not those methods' own minima or saddles.", "form": "Its form is the product of a first reaction on the clean face: condensation of its O–H with the face's O–H group.", "search": "Molecules were added one at a time, from 189 starts in all, which the potential PET-MAD (PET-MAD-S 1.6, learned from r²SCAN without spin), with D3(BJ) added, relaxed and ranked. In that search each took the lowest site that was left, and the earlier ones kept theirs, though DFT may have preferred other sites at each coverage. The best were also annealed from 450 K with a second learned potential. At each listed coverage DFT took a few steps from the best few of each search, and relaxed the lowest. A lower packing may exist."}, "known_errors": ["This method's transition states missed our check against measurements: r²SCAN+rVV10 put 18 of 19, mostly of small molecules on silicon and metals, lower against the gas than experiments do, and was off by 0.38 eV on average (76% of their mean size, or 3.7 decades in a rate at 250 °C), and rev-vdW-DF2 by 0.30 eV (59%). A second check judged r²SCAN+rVV10's mean errors by pass marks that we fixed beforehand. Its measurements are mostly of small molecules, and its desorptions mostly of weakly bound ones, near 200 K. The 55 free-energy barriers to desorption from metals were 22% off, mostly too high, which passes, but is no better than guessing one value for all (rev-vdW-DF2 was 30% off, mostly too low, and misses). Without Au and Ag r²SCAN+rVV10's error is 32%, which would miss. The 31 on bare oxides and graphite were 18% off, which passes (rev-vdW-DF2 was 29% off, and misses). The 20 prefactors of desorption were 1.5 decades off, mostly too high, which only just passes, but is no better than guessing one value for all. The 16 free-energy barriers to a first reaction on metals were 26% off, mostly too low, which misses (rev-vdW-DF2 was 26% off, mostly too low, and misses). The 14 free-energy barriers to a layer's decomposition on metals were 51% off, mostly too high, which misses, and is no better than guessing one value for all (rev-vdW-DF2 was 50% off, and misses). The worst was four times too high, in a perfect layer that left its fragments no free site, and 3 more layers gave no value. The 10 chances that a precursor reacts at a collision were 4.2 decades off, too high in 8, which misses, and is no better than guessing one value for all (rev-vdW-DF2 was 4.0 decades off, too high in 8, and misses). About half of those references are our estimates from the dose that saturates a face, whereas the calculation is for its best site. The 12 chances that H₂ or CH₄ reacts at a collision with a metal were 1.6 decades off, too high in 12, which passes (rev-vdW-DF2 was 1.0 decades off, too high in 10, and passes). The 43 full layers' densities were 27% off, which misses. On metals the outcome was right for 42 of 43 molecules that react on heating, and 18 of 27 that leave whole, which misses. Another 5 of its slowest cases hadn't ended. No rate was checked for a precursor of Mo, Ru or Hf, on a native oxide, or for any precursor on a layer.", "Of 30 random early layers that were searched again, twice as hard and from another seed, 28 (nine on conductors) were compared in r²SCAN+rVV10, as the other two had since been given another form. The full layer's count changed in 10 (36%), by one molecule in seven and by two in three, so its density is rough. At the same coverage the mean energy of adding moved by 0.05 eV on average (4% of its mean size), either way. The first molecule's moved by over 0.1 eV in five, and by 0.69 eV (32%) at most.", "This is one patch of 1.5 nm² of one glass, whose sites differ from each other and from other patches'. It has strained small rings, and hollows about 5 Å deep. Its methyls are all on top, where a real low-k film also has them inside, and often pores.", "Every molecule takes one form, that of the first on the clean face, and counts only if it lies about as close to the face as that. Later reactions, such as further bonds to the face or cross-links, are left out, as are the barriers to adding each molecule. The cell holds a whole number of molecules, so the density comes in steps of 0.69 per nm². A real layer has disorder and gaps that so small a cell can't show.", "Energies are electronic ones, extrapolated to no smearing, with no zero-point, thermal or entropy terms and no spin–orbit coupling. They hold for this slab and coverage, and the slab's size wasn't varied for this case.", "These are calculated steps on ideal slabs, and no forecast of whether or where a film grows, even where the methods agree. A rule that we built on such steps called 22 of 50 published cases of selective deposition rightly (44%), where always saying “no selectivity” gets 25.", "The SiOCH slab may not be in its lowest form. "], "doubts": ["Some of these results are doubtful; see the notes after them."], "coverages": {"about": "An energy of adding is the equation's, for each molecule that was added since the row before, and is negative where that is favourable. Heights are those of each molecule's top atom above the clean face's four highest heavy atoms. The hidden share and the widest opening (a circle's diameter) are of the molecules' van der Waals spheres, seen from straight above. The spacing is the mean distance to the nearest molecule's foot. Charges are Bader's, for each molecule's largest fragment. All but the energies are r²SCAN+rVV10's.", "in_order": [{"molecules": 0, "per_nm2": 0.0, "protons_on_the_face": {"O–H": 2}, "dipole_e_Å": -0.13, "levels_from_the_vacuum_eV": {"highest_filled": -7.73, "lowest_empty": -1.43}}, {"molecules": 1, "per_nm2": 0.7, "is": "the full layer", "energy_of_adding_eV": {"r²SCAN+rVV10": 0.1, "rev-vdW-DF2": 0.21, "optB88-vdW": -0.06, "HSE06-D3(BJ)": 0.13, "ωB97M-V": -0.07}, "bonds_to_the_face": {"O–Si": {"for_each_molecule": 1.0, "mean_Å": 1.65}}, "heights_Å": [3.3], "spacing_Å": 12.0, "hidden_share": 0.3, "widest_opening_Å": 7.9, "charge_e": -0.88, "protons_on_the_face": {"O–H": 1}, "dipole_e_Å": -0.33, "levels_from_the_vacuum_eV": {"highest_filled": -7.12, "lowest_empty": -3.78}}, {"molecules": 2, "per_nm2": 1.4, "is": "one more than the full layer", "bonds_to_the_face": {"O–Si": {"for_each_molecule": 1.0, "mean_Å": 1.66}}, "heights_Å": [3.1, 3.6], "spacing_Å": 6.6, "hidden_share": 0.53, "widest_opening_Å": 5.7, "charge_e": -0.89, "dipole_e_Å": -0.25, "levels_from_the_vacuum_eV": {"highest_filled": -7.02, "lowest_empty": -3.82}}]}, "full_layer": {"criterion": "By our own criterion the layer is full once further molecules would each gain over 0.6 eV less than the first, on average. That includes 0.1 eV, as its first molecule lies deeper than in the separate calculation on the clean face. The rest is the least limit that we use.", "molecules": 1, "per_nm2": 0.7, "count_by_each_method_among_the_listed_coverages": {"r²SCAN+rVV10": 1, "rev-vdW-DF2": 1, "optB88-vdW": 1, "HSE06-D3(BJ)": 1, "ωB97M-V": 1}}, "values": [{"quantity": "the energy of adding the first molecule", "eV": {"r²SCAN+rVV10": 0.1, "rev-vdW-DF2": 0.21, "optB88-vdW": -0.06, "HSE06-D3(BJ)": 0.13, "ωB97M-V": -0.07}, "agreement": "The slab's 5 methods with dispersion disagree on the sign, and span 0.28 eV, or 280% of r²SCAN+rVV10's value."}], "structure": {"about": "The full layer as r²SCAN+rVV10 relaxed it, in Å, without the hydrogens on carbon. The vacuum lies along +z.", "cell_in_the_plane": [[12.05, 0.0], [-0.18, 12.04]], "molecules": ["O 11.24 0.93 15.81; C 12.30 0.30 16.27; C 12.34 -0.92 16.83; C 11.14 -1.69 17.09; O 10.03 -1.44 16.68; C 11.29 -2.88 18.08; F 10.48 -3.89 17.75; F 10.94 -2.45 19.31; F 12.54 -3.35 18.15; C 13.54 1.19 16.22; F 13.43 2.18 17.12; F 14.66 0.51 16.47; F 13.65 1.76 15.01"], "atoms_of_the_face_that_they_are_bonded_to": "Si 10.28 0.66 14.48"}, "notes_on_the_results": {"doubts": ["By r²SCAN+rVV10 this form wouldn't be taken up in 100 s at 100 Pa and then stay for a second, between 100 and 300 °C, so the layer may not form.", "The layer that we call full hides 30% of the face, not counting the face's own groups, and has an opening 7.9 Å wide. Molecules in another form might fill that."]}, "run_times": ["search for a layer's packing with the learned potential PET-MAD and D3(BJ), 3 runs (123 to 151 atoms): 2 to 517 s each on 32 vCPUs (AMD EPYC).", "r²SCAN+rVV10 relaxation, with the learned potential PET-MAD choosing the steps, 2 runs (109 atoms): 23 to 59 s each on 16 vCPUs (AMD EPYC).", "r²SCAN+rVV10 single point, with a search for lower electronic states, 4 runs (109 to 133 atoms): 80 to 124 s each on 16 vCPUs (AMD EPYC).", "anneals by molecular dynamics, and relaxations with a learned potential, and not DFT, 2 runs (121 to 133 atoms): 119 to 147 s each on one shared H100.", "r²SCAN+rVV10 start of a relaxation, with the learned potential PET-MAD choosing the steps, 10 runs (121 to 133 atoms): 68 to 202 s each on 16 vCPUs (AMD EPYC).", "r²SCAN+rVV10 relaxation of a molecule in the DFT code, with the learned potential PET-MAD choosing the steps, 2 runs (3 to 15 atoms): 22 to 44 s each on 8 vCPUs (Intel Xeon).", "r²SCAN+rVV10 single point of a molecule in the DFT code, with a search for lower electronic states, 2 runs (3 to 15 atoms): 20 to 59 s each on 8 vCPUs (AMD EPYC, Intel Xeon).", "rev-vdW-DF2 single point, with a search for lower electronic states, 4 runs (109 to 133 atoms): 49 to 73 s each on 16 vCPUs (AMD EPYC).", "optB88-vdW single point, with a search for lower electronic states, 4 runs (109 to 133 atoms): 58 to 87 s each on 16 vCPUs (AMD EPYC, Intel Xeon).", "HSE06-D3(BJ) single point, with a search for lower electronic states, 4 runs (109 to 133 atoms): 14 to 20 s each on one H200.", "ωB97M-V single point, with a search for lower electronic states, 4 runs (109 to 133 atoms): 29 to 45 s each on one H200.", "rev-vdW-DF2 single point of a molecule in the DFT code, with a search for lower electronic states, 2 runs (3 to 15 atoms): 20 to 40 s each on 8 vCPUs (AMD EPYC, Intel Xeon).", "optB88-vdW single point of a molecule in the DFT code, with a search for lower electronic states, 2 runs (3 to 15 atoms): 20 to 43 s each on 8 vCPUs (Intel Xeon).", "HSE06-D3(BJ) single point of a molecule in the DFT code, with a search for lower electronic states (15 atoms): 14 s on one H100.", "ωB97M-V single point of a molecule in the DFT code, with a search for lower electronic states (15 atoms): 22 s on one H100.", "HSE06-D3(BJ) single point of a molecule in the DFT code, with a search for lower electronic states (3 atoms): 18 s on 8 vCPUs (Intel Xeon).", "ωB97M-V single point of a molecule in the DFT code, with a search for lower electronic states (3 atoms): 58 s on 8 vCPUs (Intel Xeon)."]}